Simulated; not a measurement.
{"formula": "Rb2KBiBr6", "space_group": "P2_1/c", "property": "refractive index and optical absorption", "method": {"name": "r²SCAN with spin–orbit coupling, by independent particles, with the shift that would give HSE06's gap without the coupling, and without excitons, local fields or phonons", "program": "dft", "known_error": "In our tests it missed 15 measured gaps of compounds of Tl, Pb or Bi by 0.4 eV on average, mostly too low, and eight refractive indices were 4% too high."}, "notes": ["Each transition is smeared by 0.1 eV, which limits how well an onset is placed.", "The remaining notes are on the crystal's structure and ground state.", "Without spin–orbit coupling, the gap in r²SCAN+rVV10 of a compound of Pb, Bi or Po can be far wider than the real one, as it is in PbTe and Bi₂Te₃.", "With spin–orbit coupling a gap in r²SCAN+rVV10 is usually too narrow, so it needn't be nearer the real one than the gap without."], "values": {"refractive_index_at_long_wavelengths": 1.9, "electronic_permittivity": 3.59, "refractive_index_at_589_nm": 1.99, "refractive_index_at_589_nm_by_polarisation": {"at 5° from a": 1.99, "nearly perpendicular to the ab plane": 1.99, "along b": 2.0}, "birefringence_at_long_wavelengths": 0.013, "birefringence_at_589_nm": 0.013, "abbe_number": 11, "onset_of_direct_absorption_at_1_per_μm_eV": 3.42, "onset_above_band_gap_eV": 0.07, "onset_of_direct_absorption_at_10_per_μm_eV": 3.42, "direct_absorption_at_589_nm_per_μm": 0, "efficiency_of_an_ideal_solar_cell_0.5_μm_thick_by_direct_absorption_percent": 1.6}, "structure": {"cell": {"a": 7.668, "b": 8.534, "c": 13.586, "beta": 123.29}, "sites": [["Rb", "4e", 0.2119, 0.093, 0.751], ["K", "2a", 0, 0, 0], ["Bi", "2d", 0.5, 0, 0.5], ["Br", "4e", 0.1368, 0.1719, 0.4469], ["Br", "4e", 0.2785, 0.7079, 0.4402], ["Br", "4e", 0.383, 0.0364, 0.2624]], "relaxed_in": "r²SCAN+rVV10", "starting_structure": "a calculated one from the Alexandria database"}, "ground_state": {"method": "r²SCAN+rVV10", "program": "dft", "energy_above_hull_meV_per_atom": 13, "magnetic_order": "none"}, "notes_on_the_results": {"notes": ["Every transition is moved up by 0.44 eV, which without the coupling would make the least direct gap 4.48 eV, as in HSE06. The coupling narrows r²SCAN's least direct gap by 1.06 eV, to 2.98 eV, which the shift makes 3.42 eV. It narrows r²SCAN's band gap by 1.05 eV, and the same change turns the 4.41 eV in HSE06 into 3.35 eV.", "Up to 10 eV, the mean ε₂, smoothed by 0.1 eV, has 5 peaks, of which the lowest in energy and the most prominent are 4.2 at 3.6 eV, 4.5 at 4.6 eV, 3.4 at 5.3 eV and 4.9 at 6.3 eV.", "Without the coupling, by the same functional and shift, absorption would reach 1 per μm at 4.48 eV, which is 0.07 eV above its band gap of 4.41 eV; the index at 589 nm would be 1.93; the Abbe number would be 17.6; a film's efficiency would be 0.0%."]}, "run_times": {"this_property": ["r²SCAN single point (20 atoms, 18 k-points): 19 s on 4 vCPUs (Intel Xeon).", "r²SCAN single point (20 atoms, 60 k-points): 14 s on 16 vCPUs (Intel Xeon).", "r²SCAN single point with band energies, 2 runs (20 atoms, 18 k-points): 15 s (bands at 57 k-points) and 41 s (bands at 31 k-points) on 16 vCPUs (Intel Xeon).", "HSE06 single point with band energies (20 atoms, 8 k-points, bands at 5 k-points): 36 s on 32 vCPUs (Intel Xeon).", "r²SCAN+SOC single point with band energies (20 atoms, 18 k-points, with a search for the band edges over many further k-points): 57 s on 16 vCPUs (Intel Xeon).", "r²SCAN+SOC single point with independent-particle optics (20 atoms, 36 k-points, 288-point k-mesh for the optics, 418 bands): 23 min on 16 vCPUs (Intel Xeon).", "r²SCAN single point with independent-particle optics (20 atoms, 36 k-points, 288-point k-mesh for the optics, 209 bands): 1.9 min on 16 vCPUs (Intel Xeon).", "r²SCAN single point with independent-particle optics (20 atoms, 24 k-points, 12-point k-mesh for the optics, 209 bands, k·p interpolation between the k-points): 2.9 min on 4 vCPUs (Intel Xeon).", "Together these used 7.8 vCPU-hours."]}}